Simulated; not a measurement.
{"formula": "Cs2NaFeCl6", "space_group": "Fm-3m", "property": "relaxed structure and ground state", "method": {"name": "PBE+D3", "program": "dft", "in_general": "The crystal is relaxed with density functional theory in a plane-wave PAW code, using PBE+D3, with spin. That is PBE, a GGA functional, with the D3(BJ) correction for dispersion forces. DFT starts from a learned potential's guess (PET-MAD or PET-OMat) where that lies near the starting structure, and from the starting structure too where the guess goes far. A few collinear magnetic orders are tried wherever a moment survives, and the relaxation keeps the starting symmetry unless such an order lowers it. All this is at 0 K, for perfectly ordered crystals, without zero-point energy, spin–orbit coupling or a Hubbard U."}, "values": {"volume_Å3_per_atom": 27.68, "density_g_per_cm3": 3.34, "formation_energy_eV_per_atom": -1.66, "band_gap_eV": 0.82, "least_direct_gap_eV": 0.82, "magnetic_order": "antiferromagnetic", "net_spin_moment_μB_per_formula_unit": 0.0, "largest_atomic_spin_moment_μB": 3.85}, "structure": {"cell": {"a": 10.345}, "sites": [["Cs", "8c", 0.25, 0.25, 0.25], ["Na", "4a", 0, 0, 0], ["Fe", "4b", 0.5, 0.5, 0.5], ["Cl", "24e", 0.2676, 0, 0]], "relaxed_in": "PBE+D3", "starting_structure": "a measured one from the Crystallography Open Database", "before_relaxation": {"space_group": "Fm-3m", "cell": {"a": 10.34}, "sites": [["Cs", "8c", 0.25, 0.25, 0.25], ["Na", "4a", 0, 0, 0], ["Fe", "4b", 0.5, 0.5, 0.5], ["Cl", "24e", 0.2696, 0, 0]]}}, "measured": ["Measured at 300 K: a = 10.340 Å (Wei et al., Journal of Materials Chemistry C, 2017; COD 7236989). The relaxed volume is 0.1% larger. In the measured cell, the relaxed fractional coordinates put every atom within 0.03 Å of its measured place."], "notes_on_the_results": {"notes": ["Relaxed Cs₂NaFeCl₆: space group Fm-3m, 10 atoms in the primitive cell, 27.68 Å³ per atom, 3.34 g/cm³", "Neighbours: Cs has 12 Cl at 3.66 Å [CsCl₁₂ cuboctahedron]. Na has 6 Cl at 2.77 Å [NaCl₆ octahedron]. Fe has 6 Cl at 2.40 Å [FeCl₆ octahedron]. Cl has 1 Fe at 2.40 Å, 1 Na at 2.77 Å and 4 Cs at 3.66 Å.", "Formation energy: −1.660 eV per atom, from bcc Cs (space group Im-3m), bcc Na (space group Im-3m), ferromagnetic bcc Fe (space group Im-3m) and Cl₂ molecules.", "Magnetism: antiferromagnetic, with no net moment. Spins are opposed in 2/3 of the Fe–Fe pairs at 7.32 Å and in none at 10.35 Å. The spins form alternating (100) layers, 5.2 Å apart. The moments within atomic spheres, whose radii are about 0.4 of each atom's shortest bond and so grow with it, are Fe ±3.85, Cl ±0.12 μB.", "This is the lowest state found from four collinear starts. On the structure relaxed from parallel spins, rougher runs with fewer k-points give the states these energies in meV per Fe, by the share of Fe–Fe pairs that are opposed: this order (2/3 at 7.32 Å), −10.4; half at 7.32 Å, −8.0; parallel, 0; no moments, +1349. With the full k-points, and relaxed only where that promised a gain, this state lies 10.4 meV per Fe below parallel spins. This order promised next to none, so its structure is the one to which the parallel start relaxed. In the list, the state at +1349 is a metal.", "Band gap (PBE+D3): 0.82 eV, direct. That is in the zone of the magnetic cell, which is twice as large as the crystal's primitive cell and folds its bands."]}, "run_times": {"this_calculation": ["PBE+D3 single point, 7 runs: from 6 s (10 atoms, 4×4×4 k-mesh, light settings) to 26 s (20 atoms, 32 k-points, spin-polarised, light settings) on 4 vCPUs, summing to 88 s.", "PBE+D3 single point (20 atoms, 108 k-points, spin-polarised): 8 s on 16 vCPUs (AMD EPYC).", "PBE+D3 relaxation (10 atoms, 4×4×4 k-mesh, spin-polarised, 5 steps): 15 s on 4 vCPUs (Intel Xeon).", "PBE+D3 single point with band energies, 2 runs (20 atoms, 108 k-points, spin-polarised): 12 s (bands at 13 k-points) and 17 s (bands at 49 k-points) on 16 vCPUs.", "s-dftd3, D3 dispersion energies at several volumes (10 atoms): 1 s on 4 vCPUs (AMD EPYC).", "Together these used 17 vCPU-minutes."]}}